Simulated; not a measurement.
{"formula": "LiTlReBr6", "space_group": "P-31c", "property": "altermagnetism and spin splitting", "method": {"name": "r²SCAN+rVV10", "program": "dft", "known_error": "Its classing of a given order agreed with a second analysis for all 137 antiferromagnets in our tests, so it is as sure as the calculated order and structure."}, "notes": ["These values belong to the calculated collinear order, which may well not be the real one, and another order would have others.", "The values leave out spin–orbit coupling.", "The remaining notes are on the crystal's structure and ground state.", "Without a U, the gap in r²SCAN+rVV10 of a compound with moments on an open d shell can be several times too narrow.", "With spin–orbit coupling a gap in r²SCAN+rVV10 is usually too narrow, so it needn't be nearer the real one than the gap without.", "The magnetic orders were compared without spin–orbit coupling, which is strong on Re, and can change which is lowest.", "r²SCAN+rVV10 can choose the wrong magnetic order, or give one to a crystal that really has none."], "caution": "The crystal's structure or ground state is in some doubt; see the notes after the results.", "structure": {"cell": {"a": 6.783, "c": 13.984}, "sites": [["Li", "2c", "1/3", "2/3", 0.25], ["Tl", "2b", 0, 0, 0], ["Re", "2d", "2/3", "1/3", 0.25], ["Br", "12i", 0.0195, 0.378, 0.6452]], "relaxed_in": "r²SCAN+rVV10", "starting_structure": "a calculated one from the Alexandria database"}, "values": {"is_altermagnet": false, "largest_spin_moment_within_a_sphere_μB": 1.95}, "ground_state": {"method": "r²SCAN+rVV10", "program": "dft", "energy_above_hull_meV_per_atom": 60, "magnetic_order": "antiferromagnetic"}, "notes_on_the_results": {"notes": ["In the calculated order, spins are opposed in 2/3 of the Re–Re pairs at 6.78 Å and in 1/3 at 8.01 Å. The real crystal's pattern can be another.", "It isn't an altermagnet, since a translation takes one spin's atoms to the other's, which makes the two spins' bands the same at every k-point. None of the orders that were searched is one.", "The remaining notes are on the crystal's structure and ground state.", "The ground state's band edges weren't searched for again with spin–orbit coupling, so its gap with that may be too wide."]}}